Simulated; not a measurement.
{"formula": "PbTa4O11", "space_group": "R32", "property": "elastic stiffness", "method": {"name": "r²SCAN, from the stresses under strains of about 1% with the atoms relaxed, at 0 K", "program": "dft", "known_error": "In our tests of r²SCAN on semiconductors and insulators without moments, the bulk modulus was typically 6% from the measured one (167 crystals), and the shear modulus 4%, mostly too high (57)."}, "notes": ["The constants are the independent ones, in Voigt's notation, with x along a and y in the plane of a and b.", "The first three moduli are a polycrystal's, as Hill's means of Reuss's and Voigt's bounds, and they give the sound speeds and the Debye temperature. The hydrostatic bulk modulus is a single crystal's, in the limit of zero pressure. The minimum conductivity is Cahill's estimate of what vibrations alone would carry in the same solid fully disordered, at high temperature, and isn't the crystal's.", "An elastically stable crystal can still have unstable vibrations.", "The values leave out spin–orbit coupling.", "The remaining notes are on the crystal's structure and ground state.", "In a wide-gap oxide of Ti, V, Nb, Ta, Mo or W, the gap in r²SCAN is typically 0 to 15% below the measured edge of absorption, by our tests."], "caution": "Some of these results are doubtful; see the notes after them.", "values": {"bulk_modulus_GPa": 183, "shear_modulus_GPa": 43.4, "young_modulus_GPa": 121, "poisson_ratio": 0.39, "elastically_stable": true, "elastic_constants_GPa": {"C11": 232, "C12": 212, "C13": 105, "C33": 344, "C44": 97.8, "C14": -8.4}, "density_g_per_cm3": 8.84, "hydrostatic_bulk_modulus_GPa": 183, "bulk_modulus_bounds_GPa": [183, 183], "shear_modulus_bounds_GPa": [20.1, 66.8], "universal_anisotropy_index": 12, "bulk_over_shear_modulus": 4.22, "young_moduli_along_x_y_z_GPa": [35.0, 35.0, 294], "linear_compressibilities_along_x_y_z_per_TPa": [1.83, 1.83, 1.79], "longitudinal_sound_speed_km_per_s": 5.23, "transverse_sound_speed_km_per_s": 2.22, "mean_sound_speed_km_per_s": 2.51, "debye_temperature_K": 317, "minimum_lattice_thermal_conductivity_W_per_m_K": 0.97}, "structure": {"cell": {"a": 6.245, "c": 36.943}, "sites": [["Pb", "6c", 0, 0, 0.082], ["Ta", "6c", 0, 0, 0.2506], ["Ta", "9d", 0.3683, 0, 0], ["Ta", "9e", 0.6429, 0, 0.5], ["O", "6c", 0, 0, 0.1562], ["O", "6c", 0, 0, 0.3434], ["O", "9d", 0.7511, 0, 0], ["O", "9e", 0.2439, 0, 0.5], ["O", "18f", 0.0257, 0.2687, 0.2811], ["O", "18f", 0.0518, 0.7718, 0.7817]], "relaxed_in": "r²SCAN", "starting_structure": "a measured one from the Crystallography Open Database"}, "ground_state": {"method": "r²SCAN", "program": "dft", "energy_above_hull_meV_per_atom": 0, "magnetic_order": "none"}, "notes_on_the_results": {"notes": ["The crystal is so anisotropic that its polycrystal's shear modulus, and what follows from that, is only a rough guide.", "The remaining notes are on the crystal's structure and ground state.", "The crystal's relaxation began in space group R3 with 32 atoms in the primitive cell, and ended within 0.03 Å of the higher symmetry of space group R32."]}, "run_times": {"this_property": ["r²SCAN relaxation in a fixed cell for the elastic constants, 5 runs (32 atoms, 49 k-points): from 13 s (1 step) to 94 s (8 steps) on 16 vCPUs (AMD EPYC), summing to 5.7 min."]}}